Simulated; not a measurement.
{"formula": "Sc3Rh2Si4", "space_group": "C2/m", "property": "optical response and colour of a metal", "method": {"name": "r²SCAN", "program": "dft", "known_error": "In our tests on 21 metals, its reflectance near 633 nm missed the measured one by 4 percentage points in the median, but by 19 to 28 in copper, TiN and AuAl₂, and in an earlier test by 38 in VN."}, "notes": ["The spectrum is that of independent particles, without local fields or spin–orbit coupling. The free electrons' damping isn't calculated, but taken as 0.1 eV. The transitions between bands are smeared by 0.1 eV, and their lifetimes, which would smooth peaks and dips, are left out.", "A reflectance is a flat surface's at normal incidence, and the colour is that of its mirror reflection in daylight. They and ε are means over polarisations. The film is free-standing and has that mean ε, and the sunlight is AM1.5G. The sphere is far smaller than the wavelength, and a value for a range is a mean over photon energy.", "The lowest plasmon is taken as the first energy at which ε₁ rises through zero with an ε₂ under 2, or under 5 if that zero is sharp. The strongest peak of energy loss can lie far higher. Over 8 eV ε₁ often grazes zero, so the plasmon can be many eV wide, and another zero could have counted. Its energy hasn't been tested against measurement."], "caution": "The crystal's structure or ground state is in some doubt; see the notes after the results.", "values": {"unscreened_plasma_energy_of_free_electrons_eV": 2.95, "least_unscreened_plasma_energy_over_polarisations_eV": 1.89, "polarisation_of_plasmon_and_onset": "in the direction in which the crystal conducts best", "lowest_plasmon_eV": 17.96, "interband_onset_eV": null, "reflectance_percent": {"450 nm": 48, "550 nm": 49, "633 nm": 51, "650 nm": 51}, "permittivity_at_633_nm": {"ε1": 3.0, "ε2": 19}, "interband_ε2": {"0.5 eV": 54, "0.75 eV": 37, "1 eV": 29, "1.25 eV": 25, "1.5 eV": 20, "2 eV": 19, "3 eV": 12, "5 eV": 9.3}, "colour_CIELAB": {"L*": 76, "a*": 1, "b*": 1, "C*": 2}, "sunlight_absorbed_by_an_opaque_piece_percent": 46, "daylight_through_a_10_nm_film_percent": 25, "width_of_hyperbolic_range_eV": 0.0, "absorption_of_a_small_sphere_in_water_um2_per_um3": {"400 to 700 nm": 15, "700 to 1350 nm": 5.5}, "mean_interband_ε2_from_800_to_2500_nm": 31}, "structure": {"cell": {"a": 10.171, "b": 4.032, "c": 7.678, "beta": 110.21}, "sites": [["Sc", "2a", 0, 0, 0], ["Sc", "4i", 0.3766, 0, 0.3068], ["Rh", "4i", 0.318, 0, 0.6449], ["Si", "4i", 0.0838, 0, 0.4077], ["Si", "4i", 0.2762, 0, 0.9283]], "relaxed_in": "r²SCAN", "starting_structure": "a calculated one from the Alexandria database"}, "ground_state": {"method": "r²SCAN", "program": "dft", "energy_above_hull_meV_per_atom": 37, "magnetic_order": "none"}, "notes_on_the_results": {"notes": ["The free electrons' plasma energy is 2.95 eV (3.5 along b, 3.2 at 11° from a and 1.9 at 31° from c). The plasmon is given for light polarised in the direction in which the crystal conducts best. That polarisation's ε₁ first rises through zero at 1.19 eV, but with an ε₂ of 30 that is too damped to count as a plasmon. The lowest zero that is sharp, or has little loss, is the plasmon at 17.96 eV.", "For light polarised in the direction in which the crystal conducts best, the ε₂ of the transitions between bands is already over 1 at 0.3 eV, the lowest energy that is looked at, so no onset is given. A clear window, in which it stays under 1 just above the plasmon, is looked for only where the plasmon lies under 5 eV.", "At 633 nm, depending on the polarisation, the reflectance runs from 48 to 52%, a contrast of 4 points.", "The absorption of a small sphere of it in water has no strong, clear peak between 0.5 and 5 eV, but rises to 45 μm² per μm³ by 5 eV. The sphere's plasmon needs ε₁ near −3.5 and a small ε₂.", "From 0.3 eV, the lowest energy that is looked at, to 1.93 eV, ε₁ is negative for one polarisation and positive for another, and that is the widest of several such stretches. But to count as hyperbolic it has to be larger in size than ε₂ in both, and no such range is 0.05 eV wide. Within that stretch it comes nearest at 0.88 eV, where ε is −12 + 34i at 18° from a and 19 + 23i at 39° from c.", "The remaining notes are on the crystal's structure and ground state.", "The crystal lies 37 meV per atom above another structure of this formula, one built by analogy with a form of Sc₃Ni₂Si₄, in space group Pnma."]}, "run_times": {"this_property": ["r²SCAN single point with independent-particle optics (9 atoms, 480 k-points, 240-point k-mesh for the optics, 113 bands, k·p interpolation between the k-points): 33 s on 16 vCPUs (Intel Xeon)."]}}